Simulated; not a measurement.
{"formula": "SrSe3", "space_group": "Pc", "property": "effective masses", "method": {"name": "r²SCAN+rVV10 without spin–orbit coupling or phonons, as the bare bands' conductivity masses, averaged over each edge's carriers at 300 K", "program": "The DFT code and BoltzTraP2 26.3.1"}, "notes": ["A carrier's mass is the harmonic mean over directions.", "The distance to the next band is the least at one k-point, among the states within 0.1 eV of the edge.", "Coordinates of k are in the reciprocal axes of the conventional cell."], "caution": "Some of these results are doubtful; see the notes after them.", "values": {"electron_mass_mₑ": 0.34, "electron_masses_by_direction_mₑ": {"at 6° from a": 0.12, "at 6° from the normal to the ab plane": 1.7, "along b": 10}, "electron_density_of_states_mass_mₑ": 1.2, "effective_density_of_conduction_states_at_300_K_per_cm3": 3.2e+19, "conduction_bottom_at": "zone-boundary point k = (0.5, 0.5, 0)", "distance_to_the_next_conduction_band_eV": 0.1, "hole_mass_mₑ": 0.44, "hole_masses_by_direction_mₑ": {"at 3° from a": 0.19, "at 3° from the normal to the ab plane": 1.2, "along b": 1.3}, "hole_density_of_states_mass_mₑ": 0.62, "effective_density_of_valence_states_at_300_K_per_cm3": 1.2e+19, "valence_top_at": "zone-boundary point k = (0.5, 0, 0)", "distance_to_the_next_valence_band_eV": 0.5}, "structure": {"cell": {"a": 5.279, "b": 7.351, "c": 7.458, "beta": 128.67}, "sites": [["Sr", "2a", 0, 0.2412, 0], ["Se", "2a", 0.0123, 0.2088, 0.4639], ["Se", "2a", 0.3176, 0.4052, 0.7881], ["Se", "2a", 0.607, 0.1036, 0.4906]], "relaxed_in": "r²SCAN+rVV10", "starting_structure": "a calculated one from the Alexandria database"}, "ground_state": {"method": "r²SCAN+rVV10", "program": "dft", "energy_above_hull_meV_per_atom": 45, "magnetic_order": "none"}, "notes_on_the_results": {"notes": ["The gap of these bands, 0.71 eV, is well under HSE06's with spin–orbit coupling, 1.26, so a light band's mass is probably too light.", "The remaining notes are on the crystal's structure and ground state.", "Another structure of this formula, one built by analogy with a form of BaSe₃, in space group P-42_1m, lies 13 meV per atom below the crystal.", "At its size, the gap in r²SCAN+rVV10 is typically 20 to 40% too narrow, by our tests, and can be under half the real one."], "on_the_method": {"known_error": "These bands' gap is far from HSE06's, which our tests don't cover, and a light band's mass can then be off by a factor of two or more."}}, "run_times": {"this_property": ["r²SCAN+rVV10 single point with band energies, 6 runs (8 atoms, 45 k-points): from 10 s (bands at 98 k-points) to 22 s (bands at 264 k-points) on 16 vCPUs (AMD EPYC), summing to 1.7 min.", "BoltzTraP2, band interpolation and Boltzmann transport (8 atoms, 3 bands, 648 irreducible k-points): 33 s on 4 vCPUs (AMD EPYC).", "Together these used 29 vCPU-minutes."]}}